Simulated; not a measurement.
{"formula": "Ir2In2B", "space_group": "Immm", "property": "Mössbauer parameters", "of": {"nucleus": "193Ir"}, "method": {"name": "r²SCAN", "program": "dft", "known_error": "These runs use's own PAW data, which differ from the ground state's."}, "notes": ["Spin–orbit coupling is left out, which can move the gradients at and beside Ir and In. In our tests it moved some heavy elements' by next to nothing, and Bi's in Bi₂Se₃ by over half."], "structure": {"cell": {"a": 3.318, "b": 5.597, "c": 8.583}, "sites": [["Ir", "4g", 0, 0.2365, 0], ["In", "4i", 0, 0, 0.2963], ["B", "2b", 0, 0.5, 0.5]], "relaxed_in": "r²SCAN", "starting_structure": "a guess, made by putting other elements into another crystal's structure, and relaxing or resizing it with learned potentials"}, "values": {"sites": {"Ir": {"isomer_shift_mm_per_s": -0.35, "quadrupole_splitting_mm_per_s": -3.33, "Vzz_1e21_V_per_m2": -21.2, "asymmetry": 0.34, "Vzz_axis": "along b"}}}, "ground_state": {"method": "r²SCAN", "program": "dft", "energy_above_hull_meV_per_atom": 0, "magnetic_order": "none"}, "notes_on_the_results": {"notes": ["The parameters are for atoms at rest. Velocities are for the γ ray of 73 keV. The splitting has the sign of eQVzz, for the ground level's tabulated quadrupole moment Q of +751 mb (Stone, IAEA, INDC(NDS)-0833, 2021).", "By Löwdin's projections in the DFT code, Ir's d orbitals hold 8.06 electrons, and dxy + dx²−y² − (dxz + dyz)/2 − dz² is +0.13, with z along the axis of Vzz. These counts move charge from anions to cations, so they compare only between sites with like neighbours, and to about 0.03 electron. A positive imbalance makes Vzz more positive, but uneven p orbitals, which aren't counted, often outweigh it.", "The isomer shift is against Ir metal, from the density at the nucleus by a straight line that is fitted to the measured shifts of 7 sites. So few sites make the known error itself unsure, and five of them are complex ions, which we calculated in salts of our own choice."]}, "run_times": {"this_property": ["r²SCAN single point with electric field gradients (5 atoms, 5,120 k-points): 76 s on 4 vCPUs (Intel Xeon).", "r²SCAN single point with electric field gradients on a coarser k-mesh as a check (5 atoms, 2,304 k-points): 41 s on 4 vCPUs (Intel Xeon).", "r²SCAN single point (5 atoms, 1,152 k-points): 19 s on 4 vCPUs (AMD EPYC).", "Together these used 9.1 vCPU-minutes."]}}